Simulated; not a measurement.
{"formula": "TiCrC2", "space_group": "P6_3/mmc", "property": "plasma frequency and Fermi velocity", "method": {"name": "r²SCAN", "program": "The DFT code and BoltzTraP2 26.3.1", "known_error": "In our tests on 28 metals, its plasma frequencies missed the measured ones by 13% in the median and were mostly too high, most of all in the magnets Fe and FeSn, at 1.7 and 2.6 times the measured."}, "notes": ["BoltzTraP2 interpolated the bands from 850 irreducible k-points. The sums over the Fermi surface are at 300 K, without spin–orbit coupling. The plasma frequency is Drude's, unscreened. All electrons are taken to have one mean free path λ, which isn't calculated. Correlations that make electrons heavier are left out.", "These are the figures of the magnetic order that is given, and can change much with that order.", "The remaining notes are on the crystal's structure and ground state.", "r²SCAN puts the magnetic metals Cr, Fe and Co too low in energy beside many of their compounds, so one that has been made can seem unstable, most of all where that element is among its competing phases."], "caution": "Some of these results are doubtful; see the notes after them.", "values": {"plasma_frequency_eV": 0.94, "rms_fermi_velocity_1e5_m_per_s": 2.09, "resistivity_times_mean_free_path_1e-16_ohm_m2": 126, "lowest_plasma_frequency_eV": 0.68, "highest_plasma_frequency_eV": 1.04, "resistivity_times_mean_free_path_along_best_axis_1e-16_ohm_m2": 106, "resistivity_times_mean_free_path_along_worst_axis_1e-16_ohm_m2": 200}, "structure": {"cell": {"a": 2.941, "c": 9.715}, "sites": [["Ti", "2a", 0, 0, 0], ["Cr", "2c", "1/3", "2/3", 0.25], ["C", "4f", "1/3", "2/3", 0.6326]], "relaxed_in": "r²SCAN", "starting_structure": "a calculated one from the Alexandria database"}, "ground_state": {"method": "r²SCAN", "program": "dft", "energy_above_hull_meV_per_atom": 60, "magnetic_order": "antiferromagnetic"}, "notes_on_the_results": {"notes": ["The plasma frequency is 1.04 eV in the ab plane and 0.68 along c, with a root mean square of 0.94. On their own k-mesh, these sums have 0.070 states per eV and atom at the Fermi level.", "The resistivity times λ is 106 × 10⁻¹⁶ Ω m² in the ab plane and 200 along c, with a harmonic mean of 126.", "In this method it has few carriers, whose number rests on a slight overlap of the bands, so these figures are only rough.", "The remaining notes are on the crystal's structure and ground state.", "DFT often gives a metal weak moments that the real one lacks, so this one's may not be real."]}, "run_times": {"this_property": ["r²SCAN single point with band energies, 8 runs (32 atoms, 500 k-points, spin-polarised): from 87 s (bands at 56 k-points) to 2.9 min (bands at 425 k-points) on 16 vCPUs (AMD EPYC), summing to 19 min.", "BoltzTraP2, band interpolation and Boltzmann transport, 4 runs (32 atoms): from 3 s (16 bands, 135 irreducible k-points) to 6 s (18 bands, 850 irreducible k-points) on 4 vCPUs (Intel Xeon), summing to 18 s.", "Together these used 5.0 vCPU-hours."]}}